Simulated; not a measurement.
{"formula": "BaSn2S4", "space_group": "Pnma", "property": "surface energy and band edges", "of": {"face": "(1 0 0)", "terminations": ["S, with 2 Sn at 0.96 Å beneath it as cut", "SnS, with 2 S at 1.15 Å beneath it as cut"]}, "method": {"name": "r²SCAN+rVV10 on a slab, with HSE06 for the band edges that are marked so", "program": "dft", "known_error": "In our tests on ten faces, ionisation energies were on average 0.4 eV off in HSE06 and 0.8 in r²SCAN, and up to 1.1 and 1.7 too low (MgO), and seven faces' affinities 0.3 and 0.4 eV off on average, and up to 0.9 and 1.2; the surface energy is untested."}, "notes": ["The cut breaks 8.5 Sn–S (2.41 to 2.96 Å) and 1.7 Ba–S (3.11 Å) bonds per nm², for the two new faces together.", "The slab's two sides differ, so its energy and stress are their means, and any pair of numbers is in the order of the terminations.", "The slab is bare and stoichiometric. A learned potential (PET-OMat) chose its cut and starting positions, from which r²SCAN+rVV10 relaxed it, with its middle held. A reconstruction may have been missed.", "The values leave out spin–orbit coupling.", "The remaining notes are on the crystal's structure and ground state.", "The gap in r²SCAN+rVV10 is typically 20 to 30% too narrow, by our tests."], "caution": "Some of these results are doubtful; see the notes after them.", "structure": {"cell": {"a": 14.942, "b": 8.839, "c": 6.649}, "sites": [["Ba", "4c", 0.2287, 0.25, 0.4689], ["Sn", "4a", 0, 0, 0], ["Sn", "4c", 0.419, 0.25, 0.9047], ["S", "4c", 0.0642, 0.25, 0.7548], ["S", "4c", 0.4219, 0.25, 0.2621], ["S", "8d", 0.1563, 0.5375, 0.2546]], "relaxed_in": "r²SCAN+rVV10", "starting_structure": "a calculated one from the Alexandria database", "slab": {"atoms": 56, "thickness_A": 29.9, "surface_cell": {"a": 6.65, "b": 8.84, "gamma": 90.0}}}, "values": {"mean_surface_energy_J_per_m2": 0.47, "ionisation_energy_eV": [5.49, 5.39], "electron_affinity_eV": [3.97, 3.87], "ionisation_energy_hse06_eV": [5.71, 5.63], "electron_affinity_hse06_eV": [3.67, 3.59], "mean_tensile_surface_stress_averaged_over_directions_N_per_m": 0.3, "outer_atoms_move_out_from_slab_middle_A": [{"S": 0.14}, {"Sn": -0.69, "S": -0.05}]}, "ground_state": {"method": "r²SCAN+rVV10", "program": "dft", "energy_above_hull_meV_per_atom": 102, "magnetic_order": "none"}, "notes_on_the_results": {"notes": ["Relaxing moves S atoms by up to 1.0 Å, so the values are of a face that has rearranged, and may no longer end as it was cut.", "Another cut of this face gives 0.51 J/m².", "Another cut of this face, which the learned potential puts about as low or lower, wasn't calculated to the end or failed a check."]}, "run_times": {"this_property": ["The learned potential PET-OMat, first guess at the structure, which DFT may not use (28 atoms): 15 s on 4 vCPUs (AMD EPYC).", "The learned potential PET-OMat, screening and relaxations of candidate slabs, 3 runs (at most 128 atoms): from 91 s (1 face) to 10 min (13 faces) on 16 vCPUs (Intel Xeon), summing to 14 min.", "r²SCAN+rVV10 relaxation in a fixed cell, 12 runs (cell with vacuum): from 23 s (56 atoms, 2 k-points, 6 steps) to 9.8 min (168 atoms, 4 k-points, 10 steps) on 16 vCPUs, summing to 41 min.", "r²SCAN+rVV10 single point, 23 runs: from 13 s (28 atoms, 24 k-points) to 9.3 min (112 atoms, 36 k-points, cell with vacuum) on 16 vCPUs, summing to 48 min.", "r²SCAN+rVV10 single point, 2 runs (28 atoms, 4 k-points, cell with vacuum): 2.1 to 2.7 min each on 4 vCPUs (Intel Xeon).", "r²SCAN+rVV10 single point with band energies, 7 runs: from 17 s (28 atoms, 18 k-points, bands at 1 k-point) to 21 min (168 atoms, 4 k-points, bands at 12 k-points, cell with vacuum) on 16 vCPUs, summing to 40 min.", "r²SCAN+rVV10 single point with band energies (28 atoms, 8 k-points, bands at 1 k-point): 37 s on 4 vCPUs (Intel Xeon).", "HSE06 single point with band energies (28 atoms, 8 k-points, bands at 2 k-points): 35 s on 32 vCPUs (Intel Xeon).", "HSE06 single point, 3 runs (cell with vacuum): from 56 s (28 atoms, 4 k-points) to 1.9 min (56 atoms, 2 k-points) on 16 vCPUs (Intel Xeon), summing to 3.8 min.", "Together these used 40 vCPU-hours.", "These runs were for 6 cuts of its faces together."]}}